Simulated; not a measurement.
{"formula": "NaBrO2·3H2O", "space_group": "P-1", "property": "band gap", "method": {"name": "HSE06, without phonons or spin–orbit coupling, but for the values that name the coupling", "program": "dft", "known_error": "In our tests on 150 semiconductors to which it gave 1 to 4 eV, HSE06 missed the measured gap by 0.3 eV on average, and was up to about 1 eV too narrow in ionic ones."}, "notes": ["HSE06's band edges were sought on its k-mesh, at points where the ground state's bands lie at or near their edges, and where its own levels pointed to a narrower gap. So a place that symmetry doesn't fix is usually taken from those bands, and is only rough.", "Coordinates of k are in the reciprocal axes of the conventional cell."], "structure": {"cell": {"a": 5.262, "b": 6.392, "c": 8.77, "alpha": 72.18, "beta": 86.57, "gamma": 69.93}, "sites": [["Na", "2i", 0.2313, 0.0455, 0.0993], ["H", "2i", 0.0929, 0.9233, 0.6491], ["H", "2i", 0.1197, 0.8264, 0.4326], ["H", "2i", 0.2009, 0.1712, 0.7613], ["H", "2i", 0.2412, 0.5947, 0.0635], ["H", "2i", 0.3036, 0.3721, 0.7611], ["H", "2i", 0.3646, 0.7283, 0.9167], ["Br", "2i", 0.3728, 0.3376, 0.3804], ["O", "2i", 0.0097, 0.9259, 0.3336], ["O", "2i", 0.2181, 0.7523, 0.99], ["O", "2i", 0.3005, 0.6521, 0.6168], ["O", "2i", 0.3184, 0.2116, 0.8216], ["O", "2i", 0.3235, 0.3185, 0.1934]], "relaxed_in": "r²SCAN+rVV10", "starting_structure": "a calculated one from the Materials Project"}, "values": {"band_gap_eV": 3.86, "gap_type": "indirect", "valence_top_at": "zone-boundary point k = (0, 0.5, 0)", "conduction_bottom_at": "zone-boundary point k = (0.5, 0, −0.5)", "least_direct_gap_eV": 3.98, "least_direct_gap_at": "near k = (0.52, 0.13, −0.36)", "band_gap_with_spin_orbit_eV": 3.86}, "ground_state": {"method": "r²SCAN+rVV10", "program": "dft", "energy_above_hull_meV_per_atom": 70, "band_gap_eV": 2.59, "magnetic_order": "none"}, "notes_on_the_results": {"notes": ["Spin–orbit coupling doesn't change the gap in r²SCAN on this structure, and so is taken not to change HSE06's."]}, "run_times": {"this_property": ["HSE06 single point with band energies (26 atoms, 48 k-points, bands at 1 k-point): 25 s on 16 vCPUs (AMD EPYC).", "r²SCAN single point, 2 runs (26 atoms): 5 s (48 k-points) and 11 s (160 k-points) on 16 vCPUs (AMD EPYC).", "r²SCAN single point with band energies, 3 runs (26 atoms, 48 k-points): from 8 s (bands at 44 k-points) to 13 s (bands at 155 k-points) on 16 vCPUs (AMD EPYC), summing to 29 s.", "r²SCAN+SOC single point with band energies (26 atoms, 48 k-points, with a search for the band edges over many further k-points): 18 s on 16 vCPUs (AMD EPYC).", "Together these used 23 vCPU-minutes.", "Of these, the runs added for a study of the band edges with spin–orbit coupling (methods run: r²SCAN, r²SCAN+SOC) used 17 vCPU-minutes.", "A calculation may also rest on runs that weren't added for it."]}}